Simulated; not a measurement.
{"series": "Pd through openings in monolayer 1H-TaS₂", "what_changes": "the opening", "about": "These values are gathered from the members' own records, and the series may have further members that aren't given here. A pair of members is compared in the methods that have both. The methods disagree on it if two put it in opposite orders, each by more than any stated margin, and it's otherwise too close to tell if one is within that margin. Signs are counted likewise. A percentage is null where the mean size is within the margin. Agreement between methods doesn't show that they're right.", "quantities": [{"quantity": "the barrier for one neutral atom to pass through, from where it lands on the upper face (0 where it falls into the opening; a low one can hide a deep trap, as it leaves out the energy to get away), in eV", "methods_and_checks": ["Plane-wave PAW DFT in our DFT code, on a neutral, free-standing sheet. r²SCAN+rVV10 (in TaS₂ and NbS₂, rev-vdW-DF2) relaxed the minima and paths, which the learned potential PET-MAD-S 1.6 proposed, and the other functionals are single points at its structures. The barriers are unchecked, as we found no measured one for a metal's passage through a known opening. Against related measurements, mostly on supported sheets or bulk crystals, r²SCAN+rVV10 missed two of our marks. Taking a top under the free atom's energy plus 0.3 eV as passable, it gave 4 of 5 reported outcomes (3 of them inferred with DFT's help), but not the only one that was blocked, Au at bilayer silica. For K on graphene it gave a binding 46% (0.46 eV) stronger, and a height just over 7% lower, than those on graphite, against marks of 25% and 7%. It met our marks on 6 bond lengths in graphene's holes (1.2% off on average; 4 are EXAFS fits of N-doped carbon powders) and on adatoms' sites and magnetism (5 of 6 right, but not Co's site). The search can miss a lower path or minimum. A second one, with other random starts and twice the effort, moved 5 of 58 random cases' barriers by over 0.1 eV: one down by 0.4 eV (53%), and four up by 8 to 14%. Another learned potential led DFT to a barrier over 0.1 eV lower in 2 of 27 (by 4 to 5%), and to such a deeper minimum in 1 of 28 (by 7% of its binding). Cells about twice as large moved 10 barriers by 0.05 eV on average (1.5% of their mean, but 45% of the smallest), and their binding energies by up to 7%, though the cases that depend most on the k-mesh weren't among them. In 4 cases VASP, on the same structures, differed by up to 0.02 eV in the barrier (at most 8%) and up to 0.13 eV in the binding energy (29% of that one)."], "members": [{"member": "O in place of one S of the upper face", "note": "A trap lies on the path, out of which the atom has to climb about 2.8 eV in rev-vdW-DF2, more than the barrier from above.", "rev-vdW-DF2": 2.52, "r²SCAN+rVV10": 2.59, "RPBE": 2.69}, {"member": "no defect", "rev-vdW-DF2": 3.2, "r²SCAN+rVV10": 3.47, "RPBE": 3.43}, {"member": "one S vacancy in the upper face", "rev-vdW-DF2": 2.51, "r²SCAN+rVV10": 2.6, "RPBE": 2.5}, {"member": "one Ta vacancy", "note": "A trap lies on the path, out of which the atom has to climb about 2.4 eV in rev-vdW-DF2, more than the barrier from above. In rev-vdW-DF2 the opening holds the atom 3.5 eV more tightly than the perfect sheet does, so getting away costs more than passing.", "rev-vdW-DF2": 0.14, "r²SCAN+rVV10": 0.18, "RPBE": 0.17}, {"member": "two S vacancies, one in each face and as close as they can be", "note": "In rev-vdW-DF2 the opening holds the atom 1.6 eV more tightly than the perfect sheet does, so getting away costs more than passing.", "rev-vdW-DF2": 1.25, "r²SCAN+rVV10": 1.27, "RPBE": 1.48}], "agreement": {"margin": 0.1, "all methods": {"on_each_member's_sign": {"agree": 5, "disagree": 0}, "on_each_pair's_order": {"agree": 9, "disagree": 0, "too_close_to_tell": 1}}, "r²SCAN+rVV10 against rev-vdW-DF2": {"on_each_member's_sign": {"agree": 5, "disagree": 0}, "on_each_pair's_order": {"agree": 9, "disagree": 0, "too_close_to_tell": 1}, "mean_difference": 0.098, "mean_absolute_difference_as_percent_of_the_mean_size": 5.1, "mean_absolute_difference_in_changes_between_members_as_percent_of_their_mean_size": 7.4}, "RPBE against rev-vdW-DF2": {"on_each_member's_sign": {"agree": 5, "disagree": 0}, "on_each_pair's_order": {"agree": 9, "disagree": 0, "too_close_to_tell": 1}, "mean_difference": 0.13, "mean_absolute_difference_as_percent_of_the_mean_size": 7.0, "mean_absolute_difference_in_changes_between_members_as_percent_of_their_mean_size": 9.2}}}, {"quantity": "the atom's binding energy in the deepest minimum that was found at the opening with the sheet's atoms in their places, from the free atom (positive where it binds), in eV", "methods_and_checks": ["Plane-wave PAW DFT in our DFT code, on a neutral, free-standing sheet. r²SCAN+rVV10 (in TaS₂ and NbS₂, rev-vdW-DF2) relaxed the minima and paths, which the learned potential PET-MAD-S 1.6 proposed, and the other functionals are single points at its structures. The barriers are unchecked, as we found no measured one for a metal's passage through a known opening. Against related measurements, mostly on supported sheets or bulk crystals, r²SCAN+rVV10 missed two of our marks. Taking a top under the free atom's energy plus 0.3 eV as passable, it gave 4 of 5 reported outcomes (3 of them inferred with DFT's help), but not the only one that was blocked, Au at bilayer silica. For K on graphene it gave a binding 46% (0.46 eV) stronger, and a height just over 7% lower, than those on graphite, against marks of 25% and 7%. It met our marks on 6 bond lengths in graphene's holes (1.2% off on average; 4 are EXAFS fits of N-doped carbon powders) and on adatoms' sites and magnetism (5 of 6 right, but not Co's site). The search can miss a lower path or minimum. A second one, with other random starts and twice the effort, moved 5 of 58 random cases' barriers by over 0.1 eV: one down by 0.4 eV (53%), and four up by 8 to 14%. Another learned potential led DFT to a barrier over 0.1 eV lower in 2 of 27 (by 4 to 5%), and to such a deeper minimum in 1 of 28 (by 7% of its binding). Cells about twice as large moved 10 barriers by 0.05 eV on average (1.5% of their mean, but 45% of the smallest), and their binding energies by up to 7%, though the cases that depend most on the k-mesh weren't among them. In 4 cases VASP, on the same structures, differed by up to 0.02 eV in the barrier (at most 8%) and up to 0.13 eV in the binding energy (29% of that one)."], "members": [{"member": "O in place of one S of the upper face", "rev-vdW-DF2": 3.12, "r²SCAN+rVV10": 3.25, "RPBE": 2.34}, {"member": "no defect", "rev-vdW-DF2": 3.13, "r²SCAN+rVV10": 3.15, "RPBE": 2.3}, {"member": "one S vacancy in the upper face", "rev-vdW-DF2": 3.88, "r²SCAN+rVV10": 4.14, "RPBE": 2.95}, {"member": "one Ta vacancy", "rev-vdW-DF2": 6.64, "r²SCAN+rVV10": 7.06, "RPBE": 5.59}, {"member": "two S vacancies, one in each face and as close as they can be", "rev-vdW-DF2": 4.78, "r²SCAN+rVV10": 5.18, "RPBE": 3.73}], "agreement": {"margin": 0.1, "all methods": {"on_each_member's_sign": {"agree": 5, "disagree": 0}, "on_each_pair's_order": {"agree": 9, "disagree": 0, "too_close_to_tell": 1}}, "r²SCAN+rVV10 against rev-vdW-DF2": {"on_each_member's_sign": {"agree": 5, "disagree": 0}, "on_each_pair's_order": {"agree": 9, "disagree": 0, "too_close_to_tell": 1}, "mean_difference": 0.246, "mean_absolute_difference_as_percent_of_the_mean_size": 5.7, "mean_absolute_difference_in_changes_between_members_as_percent_of_their_mean_size": 12.3}, "RPBE against rev-vdW-DF2": {"on_each_member's_sign": {"agree": 5, "disagree": 0}, "on_each_pair's_order": {"agree": 9, "disagree": 0, "too_close_to_tell": 1}, "mean_difference": -0.928, "mean_absolute_difference_as_percent_of_the_mean_size": 21.5, "mean_absolute_difference_in_changes_between_members_as_percent_of_their_mean_size": 8.7}}}]}